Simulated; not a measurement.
{"formula": "Hf9Mo4S", "space_group": "P6_3/mmc", "property": "orbital make-up of the electronic states", "method": {"name": "r²SCAN, with Löwdin's projections of the states", "program": "our DFT code", "known_error": "In our tests on 61 crystals, our DFT code and VASP agreed within 0.05 eV on a centre and 1 point on a share nine times in ten, but another choice of orbitals often changes a share by 10 to 60% of itself, and typically moves a centre by 0.1 eV, or by 0.3 for an early metal's d and 0.7 for a metal's p."}, "notes": ["Our DFT code projects the states on free atoms' orbitals, made orthogonal by Löwdin's method, and our own script averages over energy, so counts and shares are approximate.", "A shell's centre is the mean energy of the middle 80% of its filled states, over all its element's atoms, and its marks are the means around their 10% and 90% points. Its count includes its share of the bonds, so a formally empty shell has one too.", "Energies are from the Fermi level, and states are counted down to −17 eV. A shell may have gaps between its marks, so its centre is a mean and needn't be a level. Weight in a distant band can pull a mark far out, and the centre too.", "Densities of states are of both spins, and are converged to about 5%, except beside narrow peaks and in dips. Those at the Fermi level are averaged over about 0.1 eV, so beside a steep edge they take in its tail.", "The rest of the states lies in shells that aren't named, such as most elements' outer s, or in no orbital, as between the atoms. Most metals' empty p shells aren't projected on, so their neighbours' counts and shares take in part of that weight.", "These states are calculated without spin–orbit coupling, which would split Hf 5d."], "values": {"filled_shells": {"Hf 5d": {"electrons_per_atom": 3.0, "centre_eV": -1.91, "lower_mark_eV": -4.4, "upper_mark_eV": -0.5}, "Mo 4d": {"electrons_per_atom": 5.3, "centre_eV": -2.28, "lower_mark_eV": -3.9, "upper_mark_eV": -0.8}, "S 3p": {"electrons_per_atom": 4.5, "centre_eV": -6.3, "lower_mark_eV": -7.0, "upper_mark_eV": -3.3}}, "states_at_the_fermi_level_per_eV_per_atom": 0.69, "mean_states_per_eV_per_atom_in_ranges_from_the_fermi_level": {"−1.5 to 0 eV": 0.89, "−0.3 to 0 eV": 0.59, "0 to 0.3 eV": 0.89, "0 to 1.5 eV": 0.99}, "shares_at_the_fermi_level_percent": {"Hf 5d": 66, "Mo 4d": 22, "the rest": 12}, "states_at_the_fermi_level_per_eV_per_atom_of_its_element": {"Hf 5d": 0.71, "Mo 4d": 0.54, "S 3p": 0.034}}, "structure": {"cell": {"a": 8.665, "c": 8.5}, "sites": [["Hf", "6h", 0.543, 0.086, 0.25], ["Hf", "12k", 0.1969, 0.3938, 0.0495], ["Mo", "2a", 0, 0, 0], ["Mo", "6h", 0.8897, 0.7794, 0.25], ["S", "2c", "1/3", "2/3", 0.25]], "relaxed_in": "r²SCAN", "starting_structure": "a calculated one from the Materials Project"}, "ground_state": {"method": "r²SCAN", "program": "our DFT code", "energy_above_hull_meV_per_atom": 8, "magnetic_order": "none"}, "notes_on_the_results": {"notes": ["Within 1.5 eV of the Fermi level the density of states, per eV and atom and averaged over about 0.1 eV, is highest (1.43) at the lower end of that range. Within 1.5 eV of the Fermi level it is lowest (0.55) at −0.20 eV."]}, "run_times": {"this_property": ["Our DFT code, r²SCAN single point with density of states (28 atoms, 100 k-points, 648-point k-mesh for the density of states): 94 s on 16 vCPUs (AMD EPYC)."]}}